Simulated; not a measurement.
{"formula": "BaIn2Sb2", "space_group": "P6_3/mmc", "property": "Mössbauer parameters", "of": {"nucleus": "121Sb"}, "method": {"name": "r²SCAN+rVV10", "program": "dft", "known_error": "These runs use's own PAW data, which differ from the ground state's."}, "notes": ["The parameters are for atoms at rest. Velocities are for the γ ray of 37.13 keV. The coupling is eQVzz, for the ground level's tabulated quadrupole moment Q of −543 mb (Stone, IAEA, INDC(NDS)-0833, 2021).", "Spin–orbit coupling is left out, which can move the gradients at and beside In and Sb. In our tests it moved some heavy elements' by next to nothing, and Bi's in Bi₂Se₃ by over half.", "The remaining notes are on the crystal's structure and ground state.", "The ground state's two gaps alone don't show whether spin–orbit coupling has inverted the bands."], "caution": "The crystal's structure or ground state is in some doubt; see the notes after the results.", "structure": {"cell": {"a": 4.61, "c": 19.187}, "sites": [["Ba", "2a", 0, 0, 0], ["In", "4f", "1/3", "2/3", 0.1773], ["Sb", "4f", "1/3", "2/3", 0.6172]], "relaxed_in": "r²SCAN+rVV10", "starting_structure": "a calculated one, made by putting other elements into a structure from the Materials Project or the Crystallography Open Database and relaxing it with the learned potential PET-OMat"}, "values": {"sites": {"Sb": {"isomer_shift_mm_per_s": 0.63, "quadrupole_coupling_mm_per_s": 6.04, "Vzz_1e21_V_per_m2": -13.8, "asymmetry": 0, "Vzz_axis": "along c"}}}, "ground_state": {"method": "r²SCAN+rVV10", "program": "dft", "energy_above_hull_meV_per_atom": 0, "magnetic_order": "none"}, "notes_on_the_results": {"notes": ["By Löwdin's projections in the DFT code, Sb's valence shell holds 1.48 s and 3.68 p electrons, of which the p orbital along the axis of Vzz holds 1.33 electrons, and the two across it 1.17 each on average. These counts move charge from anions to cations, so they compare only between sites with like neighbours, and to about 0.03 electron. In our tests an imbalance of under 0.2 electron followed the gradient poorly. In a few test crystals an s electron was worth about −19 mm/s of shift, and a p electron +1.", "The isomer shift is against InSb, from the density at the nucleus by a straight line that is fitted to the measured shifts of 16 sites. How well it ranks similar crystals hasn't been tested.", "The remaining notes are on the crystal's structure and ground state.", "The ground state's bands, in r²SCAN+rVV10, touch or overlap only slightly, and that functional can close a real gap."]}, "run_times": {"this_property": ["r²SCAN+rVV10 single point with electric field gradients (10 atoms, 1,620 k-points): 87 s on 4 vCPUs (Intel Xeon).", "r²SCAN+rVV10 single point with electric field gradients on a coarser k-mesh as a check (10 atoms, 784 k-points): 74 s on 4 vCPUs (Intel Xeon).", "r²SCAN+rVV10 single point (10 atoms, 128 k-points): 23 s on 4 vCPUs (AMD EPYC).", "Together these used 12 vCPU-minutes."]}}